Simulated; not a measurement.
{"formula": "NbAu2", "space_group": "P6/mmm", "property": "relaxed structure and ground state", "method": {"name": "BLYP", "program": "dft", "in_general": "The crystal is relaxed with density functional theory in a plane-wave PAW code, using BLYP, a GGA functional, with spin. DFT starts from a learned potential's guess (PET-MAD or PET-OMat) where that lies near the starting structure, and from the starting structure too where the guess goes far. A few collinear magnetic orders are tried wherever a moment survives, and the relaxation keeps the starting symmetry unless such an order lowers it. All this is at 0 K, for perfectly ordered crystals, without zero-point energy, spin–orbit coupling, a Hubbard U or long-range dispersion forces."}, "values": {"volume_Å3_per_atom": 18.59, "density_g_per_cm3": 14.5, "formation_energy_eV_per_atom": -0.115, "band_gap_eV": 0.0, "magnetic_order": "none"}, "structure": {"cell": {"a": 4.787, "c": 2.809}, "sites": [["Nb", "1a", 0, 0, 0], ["Au", "2d", "1/3", "2/3", 0.5]], "relaxed_in": "BLYP", "starting_structure": "a measured one from the Crystallography Open Database", "before_relaxation": {"space_group": "P6/mmm", "cell": {"a": 4.61, "c": 2.72}, "sites": [["Nb", "1a", 0, 0, 0], ["Au", "2d", "1/3", "2/3", 0.5]]}}, "measured": ["Measured at an unlisted temperature: a = 4.610 Å and c = 2.720 Å (Naturwissenschaften 47, 512, 1960; COD 1510446). The relaxed volume is 11.3% larger."], "notes_on_the_results": {"notes": ["Relaxed NbAu₂: space group P6/mmm, 3 atoms in the primitive cell, 18.59 Å³ per atom, 14.50 g/cm³", "Neighbours: Nb has 2 Nb at 2.81 Å (180° apart) and 12 Au at 3.10 Å. Au has 5 Au (3 at 2.76 and 2 at 2.81 Å) and 6 Nb at 3.10 Å.", "Formation energy: −0.115 eV per atom, from bcc Nb (space group Im-3m) and fcc Au (space group Fm-3m).", "Magnetism: no moments. No lower state came from starting with parallel or opposed spins. The first, coarse run had moments, which died in the relaxation.", "Band gap (BLYP): none, so it is a metal. The density of states at the Fermi level, averaged over about 0.1 eV, is 0.32 per eV per atom."]}, "run_times": {"this_calculation": ["BLYP single point, 10 runs: from 3 s (3 atoms, 832 k-points, light settings) to 25 s (6 atoms, 512 k-points, spin-polarised, light settings) on 4 vCPUs, summing to 80 s.", "BLYP relaxation, 3 runs (3 atoms): from 8 s to 26 s (both of those: 896 k-points, spin-polarised, 6 steps) on 4 vCPUs, summing to 45 s.", "BLYP single point with band energies (3 atoms, 896 k-points, bands at 306 k-points): 6 s on 4 vCPUs (AMD EPYC).", "Together these used 8.7 vCPU-minutes."]}}